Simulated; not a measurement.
{"material": "Fm-3m PtSn₂(111) on P6₃/mmc Ti₂AlN(0001)", "family": "joints between two conductors", "design": {"substrate": "Ti2AlN", "film": "PtSn2", "fit": 1}, "method": "One abrupt interface between two stoichiometric slabs in vacuum, at 0 K, with the film strained to the substrate. Indices are on the axes of each space group's standard setting. Each crystal was relaxed beforehand in r²SCAN+rVV10 in VASP. The learned potential PET-MAD ranked its faces and endings, and with D3 chose the arrangement, and but for magnetic metals and some other magnets set the film's thinning and inner displacements and each slab's far face, which DFT holds as they are. r²SCAN+rVV10 in our DFT code (PAW, 480 eV, dipole correction) relaxed up to 6 Å on each side of the interface, and the same atoms of each slab alone, for up to three pairs of endings. The values are those of the pair with the highest work of separation less the cost of its two cuts, which is the potential's less what the bare slabs gain in DFT.", "check_against_measurements": {"summary": "The works were compared with published values for 30 pairs. The 6 pairs of solid elements, whose values rest on estimated surface energies, were 0.27 J/m² off (root mean square), but the 24 of a metal on a carbide, nitride or boride, mostly measured as liquid drops and then raised by 28% (the median by which the solid metals' calculated surface energies exceed their liquids' measured surface tensions), were 1.3 J/m² too high on average, and their differences hardly beat predicting none (1.15 against 1.26 J/m²). The work functions of 41 faces, nearly all of elements, were 0.31 eV off, and 0.11 eV too low on average. Works between other compounds, and the distance, are unchecked. About a fifth of the library was added after this comparison: most of its magnets, ordered alloys and semimetals, every crystal of over 24 atoms, and those with Pr, Nd or a noble gas.", "properties": {"work of separation": {"bar": "missed, with an error in a change of 1.18 J/m², against a bar of 0.45 and 1.44 for predicting no change", "least_change_taken_as_resolved": "1.45 J/m²"}, "contact potential": {"bar": "missed, with an error in a change of 0.41 eV, against a bar of 0.30 and 0.82 for predicting no change", "least_change_taken_as_resolved": "0.45 eV"}}}, "warnings": ["Nothing tests how far the two crystals would react in time, or whether this interface could be grown. Other faces, endings or oxygen contents can give very different values."], "substrate": {"formula": "Ti2AlN", "space_group": "P6_3/mmc", "lattice_lengths_A": [2.975, 2.975, 13.605], "face": "(0001)", "cells_in_the_ending": 1, "outer_planes_before_relaxing": "Ti, N at 1.2 Å, Ti at 2.3 Å", "on_the_relaxed_bare_face": "each element's outermost atom lies at a depth of 0.0 Å for Ti, 1.1 Å for N and 4.5 Å for Al", "bare_work_function_eV": 4.87}, "film": {"formula": "PtSn2", "space_group": "Fm-3m", "lattice_lengths_A": [6.455, 6.455, 6.455], "face": "(111)", "cells_in_the_ending": 1, "outer_planes_before_relaxing": "Sn, Pt at 0.9 Å, Sn at 1.9 Å", "on_the_relaxed_bare_face": "each element's outermost atom lies at a depth of 0.0 Å for Sn and 1.1 Å for Pt", "note": "The lattice lengths are the unstrained crystal's, and the bare levels the strained film's.", "bare_work_function_eV": 4.33}, "fit": "3 cells of PtSn₂(111) on 7 of Ti₂AlN(0001), with [1-21] along [5-4-10], in 53.7 Å² and 92 atoms; the film is strained by −0.4% and −0.4% in the plane and +0.7% along its normal", "values": {"work_of_separation_J_per_m2": 2.95, "shortest_distance_across_A": 2.67, "contact_potential_eV": -0.55}, "standard_errors": {}, "definitions": {"work_of_separation_J_per_m2": "The energy to part the interface into two relaxed slabs, with the film still strained.", "shortest_distance_across_A": "The shortest distance between an atom of the substrate and one of the film.", "contact_potential_eV": "The film's work function less the substrate's, on the bare faces that join."}, "search": ["the learned potential PET-MAD, with D3's dispersion, relaxed 32 placings of 2 pairs of endings, and has a work of separation of 3.33 J/m² for this one", "Ti₂AlN ends, before relaxing and in one cell of its face, in Ti, N at 1.2 Å, Ti at 2.3 Å", "PtSn₂ ends, before relaxing and in one cell of its face, in Sn, Pt at 0.9 Å, Sn at 1.9 Å"], "other_endings": [], "bonding": "shortest distance across 2.67 Å (Pt–Ti, the film's atom first); contacts within 1.17 times their covalent radii and 0.7 Å of both atoms' shortest: Pt–Ti 16.8 per nm² at 2.67–3.17 Å, Sn–Ti 16.8 per nm² at 2.78–3.21 Å", "structure": {"cell_A": [[-1.488, 7.73, 0.0], [-5.95, -5.153, 0.0], [0.0, 0.0, 40.32]], "symbols": "Al Ti N Ti Al Ti N Ti Al Ti N Ti Al Ti N Ti Al Ti N Ti Al Ti N Ti Al Ti N Ti Al Ti N Ti Al Ti N Ti Al Ti N Ti Al Ti N Ti Al Ti N Ti Al Ti N Ti Al Ti N Ti Sn Pt Sn Sn Pt Sn Sn Pt Sn Sn Pt Sn Sn Pt Sn Sn Pt Sn Sn Pt Sn Sn Pt Sn Sn Pt Sn Sn Pt Sn Sn Pt Sn Sn Pt Sn", "substrate_atoms": 56, "positions_from_the_learned_potential_A": [[-4.46, -0.86, 6.92], [-2.98, -1.72, 9.14], [-4.46, -2.58, 10.32], [-4.46, -0.86, 11.48], [-2.98, -1.72, 13.68], [-4.47, -0.84, 15.92], [-4.47, -2.56, 17.0], [-2.97, -1.72, 18.16], [-5.95, 1.71, 6.92], [-4.46, 0.86, 9.14], [-5.95, 0.0, 10.32], [-5.95, 1.72, 11.48], [-4.46, 0.86, 13.68], [-5.93, 1.71, 15.92], [-5.93, 0.01, 17.08], [-4.47, 0.86, 18.41], [-2.97, 1.71, 6.92], [-1.49, 0.86, 9.14], [-2.98, 0.0, 10.32], [-2.98, 1.72, 11.48], [-1.49, 0.86, 13.68], [-2.99, 1.7, 15.91], [-2.99, 0.01, 17.08], [-1.46, 0.84, 18.19], [-4.46, 4.29, 6.92], [-2.98, 3.43, 9.14], [-4.46, 2.58, 10.32], [-4.46, 4.29, 11.48], [-2.98, 3.44, 13.68], [-4.46, 4.29, 15.89], [-4.46, 2.56, 17.08], [-2.97, 3.43, 18.16], [-5.95, -3.44, 6.92], [-5.95, 3.43, 9.14], [-0.0, 0.0, 10.32], [-5.95, -3.44, 11.48], [-5.95, 3.44, 13.68], [-5.95, -3.44, 15.89], [-7.42, 2.57, 17.0], [-5.95, 3.47, 18.19], [-1.49, 4.29, 6.92], [-5.95, -1.72, 9.14], [-1.49, 2.58, 10.32], [-1.49, 4.29, 11.48], [-5.95, -1.72, 13.68], [-1.49, 4.3, 15.89], [-1.5, 2.56, 17.0], [-5.98, -1.74, 18.2], [-1.49, -0.86, 6.92], [-1.49, 6.01, 9.14], [-2.98, 5.15, 10.32], [-1.49, -0.86, 11.48], [-1.49, 6.01, 13.68], [-1.49, -0.86, 15.89], [-2.97, 5.15, 17.03], [-1.49, 6.01, 18.17], [-2.94, 5.17, 33.4], [-1.95, 0.02, 32.29], [-6.91, 1.73, 31.5], [-1.96, 0.02, 29.58], [-6.92, 1.74, 28.65], [-2.95, 5.18, 27.71], [-6.92, 1.74, 25.85], [-2.95, 5.17, 24.89], [-2.04, -0.06, 23.88], [-2.97, 5.16, 21.86], [-2.4, -0.37, 20.45], [-7.03, 2.31, 20.51], [-4.43, 0.88, 33.4], [-4.93, 3.45, 32.29], [-2.45, 2.59, 31.5], [-4.94, 3.46, 29.58], [-2.46, 2.6, 28.65], [-4.44, 0.88, 27.71], [-2.46, 2.6, 25.85], [-4.44, 0.88, 24.87], [-4.84, 3.43, 23.88], [-4.44, 0.87, 21.88], [-4.42, 3.25, 20.45], [-1.9, 2.38, 20.5], [-5.92, -3.42, 33.4], [-6.42, -0.84, 32.29], [-3.94, -1.7, 31.5], [-6.42, -0.84, 29.58], [-3.95, -1.7, 28.65], [-5.93, -3.41, 27.71], [-3.95, -1.7, 25.85], [-5.93, -3.41, 25.05], [-6.45, -0.74, 23.87], [-5.94, -3.44, 22.47], [-6.54, -0.31, 20.48], [-4.42, -2.11, 20.5]], "relaxed_positions_A": [[-4.46, -0.86, 6.92], [-2.98, -1.72, 9.14], [-4.46, -2.58, 10.32], [-4.46, -0.86, 11.48], [-2.98, -1.72, 13.68], [-4.46, -0.84, 15.93], [-4.46, -2.57, 17.04], [-2.98, -1.72, 18.2], [-5.95, 1.71, 6.92], [-4.46, 0.86, 9.14], [-5.95, 0.0, 10.32], [-5.95, 1.72, 11.48], [-4.46, 0.86, 13.68], [-5.93, 1.71, 15.93], [-5.94, 0.01, 17.1], [-4.46, 0.86, 18.42], [-2.97, 1.71, 6.92], [-1.49, 0.86, 9.14], [-2.98, 0.0, 10.32], [-2.98, 1.72, 11.48], [-1.49, 0.86, 13.68], [-2.99, 1.71, 15.93], [-2.99, 0.01, 17.1], [-1.46, 0.85, 18.21], [-4.46, 4.29, 6.92], [-2.98, 3.43, 9.14], [-4.46, 2.58, 10.32], [-4.46, 4.29, 11.48], [-2.98, 3.44, 13.68], [-4.46, 4.29, 15.91], [-4.46, 2.56, 17.1], [-2.97, 3.43, 18.2], [-5.95, -3.44, 6.92], [-5.95, 3.43, 9.14], [-0.0, 0.0, 10.32], [-5.95, -3.44, 11.48], [-5.95, 3.44, 13.68], [-5.95, -3.44, 15.9], [-7.43, 2.57, 17.04], [-5.95, 3.47, 18.21], [-1.49, 4.29, 6.92], [-5.95, -1.72, 9.14], [-1.49, 2.58, 10.32], [-1.49, 4.29, 11.48], [-5.95, -1.72, 13.68], [-1.49, 4.3, 15.91], [-1.49, 2.57, 17.04], [-5.97, -1.73, 18.21], [-1.49, -0.86, 6.92], [-1.49, 6.01, 9.14], [-2.98, 5.15, 10.32], [-1.49, -0.86, 11.48], [-1.49, 6.01, 13.68], [-1.49, -0.86, 15.91], [-2.97, 5.15, 17.09], [-1.48, 6.02, 18.2], [-2.94, 5.16, 33.55], [-1.95, 0.0, 32.44], [-6.91, 1.72, 31.65], [-1.96, 0.01, 29.73], [-6.92, 1.73, 28.8], [-2.95, 5.16, 27.85], [-6.92, 1.73, 25.99], [-2.95, 5.16, 25.09], [-2.05, -0.07, 24.03], [-2.97, 5.16, 21.96], [-2.37, -0.37, 20.44], [-7.03, 2.3, 20.56], [-4.43, 0.86, 33.55], [-4.93, 3.44, 32.44], [-2.45, 2.58, 31.65], [-4.93, 3.44, 29.73], [-2.46, 2.58, 28.8], [-4.44, 0.87, 27.85], [-2.46, 2.58, 25.99], [-4.44, 0.87, 25.09], [-4.83, 3.41, 24.03], [-4.46, 0.86, 21.95], [-4.44, 3.3, 20.43], [-1.94, 2.36, 20.56], [-5.92, -3.43, 33.55], [-6.42, -0.86, 32.44], [-3.94, -1.72, 31.65], [-6.42, -0.85, 29.73], [-3.94, -1.71, 28.8], [-5.93, -3.43, 27.85], [-3.94, -1.71, 25.99], [-5.92, -3.43, 25.2], [-6.44, -0.74, 24.03], [-5.93, -3.44, 22.59], [-6.59, -0.34, 20.43], [-4.42, -2.07, 20.56]], "largest_force_eV_per_A": 0.033}, "run_times": ["structure search with the learned potential PET-MAD and D3 (92 atoms): 117 s on 16 vCPUs (AMD EPYC).", "r²SCAN+rVV10 relaxation of a slab in our DFT code, 3 runs (36 to 92 atoms): 71 to 376 s each on 16 vCPUs (AMD EPYC).", "r²SCAN+rVV10 single point of a slab in our DFT code, 3 runs (36 to 92 atoms): 59 to 208 s each on 16 vCPUs (AMD EPYC, Intel Xeon)."]}